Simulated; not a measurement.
{"formula": "RhPt2Zn6", "space_group": "C2/m", "property": "plasma frequency and Fermi velocity", "method": {"name": "r²SCAN", "program": "The DFT code and BoltzTraP2 26.3.1", "known_error": "In our tests on 28 metals, its plasma frequencies missed the measured ones by 13% in the median and were mostly too high, most of all in the magnets Fe and FeSn, at 1.7 and 2.6 times the measured."}, "notes": ["BoltzTraP2 interpolated the bands from 1214 irreducible k-points. The sums over the Fermi surface are at 300 K, without spin–orbit coupling. The plasma frequency is Drude's, unscreened. All electrons are taken to have one mean free path λ, which isn't calculated. Correlations that make electrons heavier are left out."], "structure": {"cell": {"a": 8.018, "b": 3.965, "c": 8.06, "beta": 101.25}, "sites": [["Rh", "2a", 0, 0, 0], ["Pt", "4i", 0.3196, 0, 0.7646], ["Zn", "4i", 0.0057, 0, 0.3227], ["Zn", "4i", 0.3343, 0, 0.4381], ["Zn", "4i", 0.3369, 0, 0.0999]], "relaxed_in": "r²SCAN", "starting_structure": "a calculated one from the Alexandria database"}, "values": {"plasma_frequency_eV": 6.11, "rms_fermi_velocity_1e5_m_per_s": 9.38, "resistivity_times_mean_free_path_1e-16_ohm_m2": 12.6, "lowest_plasma_frequency_eV": 4.88, "highest_plasma_frequency_eV": 7.38, "resistivity_times_mean_free_path_along_best_axis_1e-16_ohm_m2": 8.8, "resistivity_times_mean_free_path_along_worst_axis_1e-16_ohm_m2": 18.7}, "ground_state": {"method": "r²SCAN", "program": "dft", "energy_above_hull_meV_per_atom": 49, "magnetic_order": "none"}, "notes_on_the_results": {"notes": ["The plasma frequency is 7.38 eV at 15° from a, 5.82 along b and 4.88 at 15° from the normal to the ab plane, with a root mean square of 6.11. On their own k-mesh, these sums have 0.23 states per eV and atom at the Fermi level.", "The resistivity times λ is 8.80 × 10⁻¹⁶ Ω m² at 14° from a, 14.1 along b and 18.7 at 14° from the normal to the ab plane, with a harmonic mean of 12.6."]}, "run_times": {"this_property": ["r²SCAN single point with band energies, 5 runs (9 atoms, 384 k-points): from 12 s (bands at 164 k-points) to 25 s (bands at 1,214 k-points) on 16 vCPUs (AMD EPYC), summing to 85 s.", "BoltzTraP2, band interpolation and Boltzmann transport, 3 runs (9 atoms, 5 bands): from 20 s (431 irreducible k-points) to 27 s (1,214 irreducible k-points) on 4 vCPUs (AMD EPYC), summing to 71 s.", "Together these used 27 vCPU-minutes."]}}